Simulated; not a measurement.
{"formula": "Y2MnTe4", "space_group": "Fd-3m", "property": "electric field gradients and quadrupole couplings", "method": {"name": "r²SCAN+rVV10", "program": "dft", "known_error": "In our tests on 74 crystals, none a known magnet or with a U, 83 quadrupole couplings lay typically 10% from the measured ones, but small ones can be far off, and in four salts with nearly degenerate d orbitals Fe's Mössbauer splittings were mostly 1.6 to 3 times too large."}, "notes": ["The gradients are for atoms at rest. Vzz is the tensor's principal value of largest size. A coupling is the size of eQVzz/h, for the isotope's tabulated quadrupole moment Q (Stone, IAEA, INDC(NDS)-0833, 2021).", "Spin–orbit coupling is left out, which can move the gradients at and beside Te. In our tests it moved some heavy elements' by next to nothing, and Bi's in Bi₂Se₃ by over half.", "The gradients are those of the magnetic state, whose order, uneven filling of the orbitals or slight distortion can give a site a gradient or an asymmetry that the structure's symmetry forbids. Where it makes a site's atoms differ, the largest is given. An NQR line leaves out the hyperfine field of that order, which would split it.", "The remaining notes are on the crystal's structure and ground state.", "Without a U, the gap in r²SCAN+rVV10 of a compound with moments on an open d shell can be several times too narrow.", "With spin–orbit coupling a gap in r²SCAN+rVV10 is usually too narrow, so it needn't be nearer the real one than the gap without.", "r²SCAN+rVV10 can choose the wrong magnetic order, or give one to a crystal that really has none."], "caution": "The crystal's structure or ground state is in some doubt; see the notes after the results.", "values": {"sites": {"Y": {"Vzz_1e21_V_per_m2": 1.52, "asymmetry": 0.0}, "Mn": {"Vzz_1e21_V_per_m2": 0.01, "asymmetry": 0.46, "isotope": "55Mn", "quadrupole_coupling_size_MHz": 0.078, "highest_NQR_line_MHz": 0.022}, "Te": {"Vzz_1e21_V_per_m2": 11.6, "asymmetry": 0.0, "Vzz_axis": "along ⟨111⟩ (towards a neighbouring Mn)"}}}, "structure": {"origin_choice": 2, "cell": {"a": 12.391}, "sites": [["Y", "16c", 0, 0, 0], ["Mn", "8b", 0.375, 0.375, 0.375], ["Te", "32e", 0.2476, 0.2476, 0.2476]], "relaxed_in": "r²SCAN+rVV10", "starting_structure": "a calculated one from the Alexandria database"}, "ground_state": {"method": "r²SCAN+rVV10", "program": "dft", "energy_above_hull_meV_per_atom": 28, "magnetic_order": "antiferromagnetic"}, "notes_on_the_results": {"notes": ["Among the atoms of Te, Vzz lies along 4 different directions.", "By Löwdin's projections, Te's p orbital along the axis of Vzz holds 1.57 electrons, and the two across it 1.61 each on average. These counts move charge from anions to cations, so they compare only between sites with like neighbours, and to about 0.03 electron. In our tests an imbalance of under 0.2 electron followed the gradient poorly.", "The remaining notes are on the crystal's structure and ground state.", "The ground state's band edges weren't searched for again with spin–orbit coupling, so its gap with that may be too wide."]}, "run_times": {"this_property": ["r²SCAN+rVV10 single point with electric field gradients (28 atoms, 64 k-points, spin-polarised): 62 s on 16 vCPUs (AMD EPYC).", "r²SCAN+rVV10 single point (28 atoms, 64 k-points, spin-polarised): 1.9 min on 16 vCPUs (AMD EPYC).", "Together these used 46 vCPU-minutes."]}}